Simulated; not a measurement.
{"formula": "Nb4BC2", "space_group": "Cmcm", "property": "plasma frequency and Fermi velocity", "method": {"name": "r²SCAN", "program": "The DFT code and BoltzTraP2 26.3.1", "known_error": "In our tests on 28 metals, its plasma frequencies missed the measured ones by 13% in the median and were mostly too high, most of all in the magnets Fe and FeSn, at 1.7 and 2.6 times the measured."}, "notes": ["BoltzTraP2 interpolated the bands from 574 irreducible k-points. The sums over the Fermi surface are at 300 K, without spin–orbit coupling. The plasma frequency is Drude's, unscreened. All electrons are taken to have one mean free path λ, which isn't calculated. Correlations that make electrons heavier are left out."], "structure": {"cell": {"a": 3.206, "b": 10.261, "c": 10.736}, "sites": [["Nb", "4a", 0, 0, 0], ["Nb", "4c", 0, 0.4439, 0.25], ["Nb", "8f", 0, 0.2738, 0.6167], ["B", "4c", 0, 0.1016, 0.25], ["C", "8f", 0, 0.361, 0.0644]], "relaxed_in": "r²SCAN", "starting_structure": "a calculated one from the Alexandria database"}, "values": {"plasma_frequency_eV": 3.03, "rms_fermi_velocity_1e5_m_per_s": 3.58, "resistivity_times_mean_free_path_1e-16_ohm_m2": 21.0, "lowest_plasma_frequency_eV": 2.67, "highest_plasma_frequency_eV": 3.56, "resistivity_times_mean_free_path_along_best_axis_1e-16_ohm_m2": 17.1, "resistivity_times_mean_free_path_along_worst_axis_1e-16_ohm_m2": 26.5}, "ground_state": {"method": "r²SCAN", "program": "dft", "energy_above_hull_meV_per_atom": 53, "magnetic_order": "none"}, "notes_on_the_results": {"notes": ["The plasma frequency is 3.56 eV along a, 2.79 along b and 2.67 along c, with a root mean square of 3.03. On their own k-mesh, these sums have 0.35 states per eV and atom at the Fermi level.", "The resistivity times λ is 17.1 × 10⁻¹⁶ Ω m² along a, 21.5 along b and 26.5 along c, with a harmonic mean of 21.0."]}, "run_times": {"this_property": ["r²SCAN single point with band energies, 5 runs (14 atoms, 240 k-points): from 8 s (bands at 96 k-points) to 52 s (bands at 320 k-points) on 16 vCPUs, summing to 1.7 min.", "BoltzTraP2, band interpolation and Boltzmann transport, 3 runs (14 atoms, 6 bands): from 3 s (96 irreducible k-points) to 5 s (574 irreducible k-points) on 4 vCPUs (AMD EPYC), summing to 12 s.", "Together these used 28 vCPU-minutes."]}}